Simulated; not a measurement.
{"formula": "C8H14N4S", "space_group": "P-1", "property": "band gap", "method": {"name": "HSE06, without phonons or spin–orbit coupling, but for the values that name the coupling", "program": "dft", "known_error": "In our tests on crystals of molecules or rare-gas atoms, HSE06's gap was 2 to 4.6 eV narrower than our G₀W₀'s and 3.8 narrower than one measured band gap, though 0.3 above one edge of absorption."}, "notes": ["HSE06's band edges were sought on its k-mesh, at points where the ground state's bands lie at or near their edges, and where its own levels pointed to a narrower gap. So a place that symmetry doesn't fix is usually taken from those bands, and is only rough.", "Coordinates of k are in the reciprocal axes of the conventional cell."], "structure": {"cell": {"a": 7.826, "b": 8.036, "c": 9.101, "alpha": 110.23, "beta": 102.81, "gamma": 106.92}, "sites": [["C", "2i", 0.0587, 0.261, 0.0534], ["C", "2i", 0.1048, 0.6941, 0.4568], ["C", "2i", 0.1157, 0.7908, 0.3443], ["C", "2i", 0.1958, 1.0063, 0.4219], ["C", "2i", 0.2637, 0.3576, 0.0839], ["C", "2i", 0.2579, 0.8544, 0.0729], ["C", "2i", 0.3956, 0.408, 0.2576], ["C", "2i", 0.3954, 0.5084, 0.7234], ["H", "2i", 0.0272, 0.7426, 0.5372], ["H", "2i", 0.0387, 0.5374, 0.3848], ["H", "2i", 0.1392, 0.0608, 0.3362], ["H", "2i", 0.1669, 0.0614, 0.5371], ["H", "2i", 0.2504, 0.7385, 0.5412], ["H", "2i", 0.3012, 0.2651, 0.987], ["H", "2i", 0.285, 0.4891, 0.0658], ["H", "2i", 0.3036, 0.943, 0.8878], ["H", "2i", 0.3514, 0.0624, 0.4569], ["H", "2i", 0.3012, 0.4609, 0.5956], ["H", "2i", 0.3649, 0.279, 0.2801], ["H", "2i", 0.3658, 0.5124, 0.3519], ["H", "2i", 0.3602, 0.6156, 0.8091], ["H", "2i", 0.3643, 0.3841, 0.7523], ["N", "2i", 0.0147, 0.8102, 0.8546], ["N", "2i", 0.0544, 0.6767, 0.1866], ["N", "2i", 0.0843, 0.768, 0.0834], ["N", "2i", 0.2081, 0.8798, 0.9339], ["S", "2i", 0.4765, 0.9054, 0.2002]], "relaxed_in": "r²SCAN+rVV10", "starting_structure": "a measured one from the Crystallography Open Database"}, "values": {"band_gap_eV": 4.48, "gap_type": "indirect, but nearly direct", "valence_top_at": "zone-boundary point k = (0.5, 0, −0.5)", "conduction_bottom_at": "near k = (0.39, 0.2, −0.31)", "least_direct_gap_eV": 4.49, "least_direct_gap_at": "near k = (0.46, 0.1, −0.26)", "band_gap_with_spin_orbit_eV": 4.48}, "ground_state": {"method": "r²SCAN+rVV10", "program": "dft", "energy_above_hull_meV_per_atom": 195, "band_gap_eV": 3.56, "magnetic_order": "none"}, "notes_on_the_results": {"notes": ["At their nearest, the two edges' k-points lie 0.26 Å⁻¹ apart.", "Spin–orbit coupling doesn't change the gap in r²SCAN on this structure, and so is taken not to change HSE06's.", "The remaining notes are on the crystal's structure and ground state.", "Its volume ends 10% smaller than in the measured structure from which it began. The calculation leaves out thermal and zero-point expansion."]}, "run_times": {"this_property": ["HSE06 single point with band energies (54 atoms, 12 k-points, bands at 6 k-points): 23 s on 16 vCPUs (AMD EPYC).", "r²SCAN single point, 2 runs (54 atoms): 5 s (3×3×3 k-mesh) and 14 s (80 k-points) on 16 vCPUs (AMD EPYC).", "r²SCAN single point with band energies, 3 runs (54 atoms, 3×3×3 k-mesh): from 7 s (bands at 45 k-points) to 19 s (bands at 93 k-points) on 16 vCPUs (AMD EPYC), summing to 33 s.", "r²SCAN+SOC single point with band energies (54 atoms, 3×3×3 k-mesh, with a search for the band edges over many further k-points): 20 s on 16 vCPUs (AMD EPYC).", "Together these used 25 vCPU-minutes.", "Of these, the runs added for a study of the band edges with spin–orbit coupling (methods run: r²SCAN, r²SCAN+SOC) used 19 vCPU-minutes.", "A calculation may also rest on runs that weren't added for it."]}}